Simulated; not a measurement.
{"material": "amorphous SiO₂/largely crystalline HfO₂ with an oxide layer of 75% B and 25% Li", "family": "dipole layers between amorphous silica and largely crystalline hafnia", "design": {"dopant": "Li", "codopant": "B", "share": 75}, "added_cations_1e14_per_cm2": {"B": 5.44, "Li": 1.81}, "method": "Learned potentials made this structure. NEP89 quenched the two films, and PET-MAD relaxed them, and then, with every mass set to 25 u, melted the middle of the stack at 5000 K, held it at 3200 K for 4.5 ps, cooled it to 1400 K in 9 ps and then to 100 K, and relaxed it. r²SCAN at 500 eV (PAW, Γ point, dipole correction) then relaxed it for up to 12 steps, towards 0.12 eV/Å. Atoms tagged 0 stayed where the potentials put them, and those tagged 2 moved as one body. The undoped stacks' and crystalline oxides' values were calculated beforehand in the DFT code, with the same PAW files. A threshold shift is the vacuum step of a blank, which is the same stack with a layer of HfO₂, less this stack's.", "check_against_measurements": "This method missed its check: for six elements, differences between mean shifts were 0.32 V off, where 0.25 was allowed and predicting no change gives 0.44. That supports a large change's direction, and not its size. The other quantities are unchecked. No measured shift was compared for B. No measured shift was compared for Li.", "limits": "There is no silicon channel, gate metal or fixed charge, and the layer was put at the interface by hand. The potentials have no explicit long-range electrostatics. PET-MAD's energies favour large dipoles more than r²SCAN's do, so it probably exaggerates differences between layers. The slab's free faces can set its gap. The melt's height is fixed by an assumed volume for each oxide, which the added thickness mostly repeats.", "note": "This is one small glass. Its step scatters from glass to glass by 0.6 to 1.2 V, depending on the layer, so only the mean of many is a prediction. A state's shares are as the DFT code divides it among the atoms, and another division would give other shares.", "zero_of_the_shifts": "The blank only adds HfO₂ to HfO₂, which should shift nothing, yet its vacuum step lies 0.26 ± 0.05 V from that of the stack with no layer, for an unknown cause. So the zero of these shifts is unsure by about that much, and those from the blank were mostly more negative than the measured ones.", "threshold_shift_of_all_cells_V": {"mean": -0.619, "standard_error": 0.096, "cells": 128, "mean_from_the_stack_with_no_layer": -0.355}, "r2SCAN": {"vacuum_step_hafnia_less_silica_eV": 0.417, "slab_gap_eV": 3.559, "highest_filled_state_shares": {"Si": 0.0, "O": 0.94, "Hf": 0.04, "B": 0.01, "Li": 0.02}, "lowest_empty_state_shares": {"Si": 0.3, "O": 0.68, "Hf": 0.0, "B": 0.0, "Li": 0.01}, "threshold_shift_V": -2.439, "largest_force_left_eV_per_angstrom": 0.09, "dopants": {"B": {"effective_coordination_number": 2.91, "oxygen_bond_angstrom": 1.362, "share_of_its_oxygens_on_Si": 0.33, "share_of_its_oxygens_on_Hf": 0.6}, "Li": {"effective_coordination_number": 3.6, "oxygen_bond_angstrom": 2.062, "share_of_its_oxygens_on_Si": 0.29, "share_of_its_oxygens_on_Hf": 0.71}}, "Si_O_Si_bridges": 44, "oxygens_on_one_Si": 8, "O_O_bonds": 0}, "structure_from_the_learned_potentials": {"cell_angstrom": [10.5, 10.5, 28.0], "elements": "Si O Si O Si O Si Si O O O Si O Si O O O Si O O O O Si O Si O O O O Si O O O O O O Si Si Si Si Si O O O O O Si O O O O O O O O O Si O O O Si Si O O O Si O Si O O Si Si O O Hf Hf O O Hf O Hf O O O O Hf Hf O Hf O Hf O O Hf O O O O O Hf O Hf O O O O Hf O O O O Hf O O Hf O O Hf Hf O O Hf O Hf Hf O Hf O O O Hf O O O Hf O O O O O O Hf Hf O O B O B O O Li O O Li B O O B O O B B", "tags": "010100001111110111111101100110010010111010000111100000100001010011010010121221122121122112221112211121211111221211112211122212121221221222121222111111111111111111", "positions_angstrom": [[3.743, 9.258, 7.192], [4.593, 4.92, 10.149], [0.996, 9.025, 6.351], [5.808, 5.655, 14.968], [5.669, 6.847, 7.359], [3.729, 0.395, 7.406], [1.188, 6.043, 6.032], [9.689, 3.949, 5.8], [7.202, 10.046, 11.964], [1.762, 7.734, 12.418], [9.115, 3.248, 13.132], [8.73, 1.16, 9.263], [1.26, 7.228, 9.94], [1.384, 3.875, 10.762], [6.398, 7.084, 8.784], [7.954, 6.791, 13.572], [5.789, 4.743, 12.62], [6.56, 7.048, 14.424], [0.273, 4.435, 9.733], [8.919, 10.237, 10.048], [3.802, 3.833, 14.233], [0.692, 2.754, 11.658], [3.985, 4.706, 6.153], [9.597, 0.775, 12.391], [5.325, 4.345, 14.129], [5.349, 4.508, 5.227], [6.988, 3.467, 7.061], [8.874, 2.304, 10.437], [2.654, 10.121, 13.169], [10.188, 5.199, 8.466], [9.614, 4.097, 7.427], [9.4, 8.732, 12.304], [8.946, 6.193, 8.75], [3.477, 3.138, 6.391], [1.909, 5.221, 11.523], [4.702, 2.614, 8.473], [5.883, 4.366, 11.086], [8.78, 7.235, 12.27], [4.216, 3.304, 9.826], [4.295, 1.884, 7.089], [9.634, 2.335, 11.93], [2.595, 9.152, 6.043], [4.532, 5.652, 7.403], [8.241, 4.316, 5.095], [0.747, 9.041, 7.962], [2.643, 3.137, 10.041], [1.081, 6.625, 11.488], [7.814, 7.275, 10.947], [10.058, 6.292, 11.917], [8.18, 1.117, 6.057], [0.695, 7.567, 5.684], [9.844, 1.242, 8.066], [0.072, 10.287, 5.863], [0.232, 5.026, 5.214], [1.873, 9.624, 10.553], [2.716, 5.594, 5.628], [6.854, 4.629, 5.909], [5.634, 1.477, 6.276], [7.288, 1.22, 8.467], [5.367, 2.814, 10.908], [9.772, 1.103, 6.415], [8.808, 10.081, 11.668], [5.046, 8.304, 6.856], [3.22, 8.6, 8.586], [7.173, 4.896, 10.276], [7.606, 6.352, 9.652], [6.85, 6.189, 6.419], [1.692, 8.653, 9.245], [0.929, 5.877, 7.643], [10.278, 2.436, 5.616], [2.528, 9.104, 11.982], [7.044, 1.832, 6.971], [5.246, 9.9, 13.212], [3.098, 3.218, 20.892], [5.269, 1.568, 17.573], [1.849, 6.71, 22.479], [5.952, 4.965, 22.903], [1.691, 10.313, 15.734], [2.951, 10.201, 18.833], [0.702, 4.961, 22.905], [1.849, 3.212, 22.479], [7.346, 5.367, 17.941], [8.347, 3.212, 20.893], [4.046, 10.327, 17.138], [9.602, 8.504, 19.303], [9.761, 8.46, 21.375], [7.099, 3.213, 22.479], [6.548, 2.97, 18.11], [2.155, 3.256, 18.64], [0.705, 8.461, 22.899], [4.511, 8.464, 21.374], [5.626, 10.214, 21.089], [7.163, 8.189, 18.432], [5.489, 4.76, 17.681], [9.77, 5.488, 15.273], [0.704, 1.463, 22.902], [8.346, 6.716, 20.892], [9.11, 1.447, 19.121], [1.459, 3.918, 14.714], [5.531, 8.593, 17.19], [3.145, 4.966, 22.851], [8.578, 6.748, 18.738], [0.375, 6.709, 21.089], [4.082, 8.505, 11.627], [4.362, 8.542, 19.207], [1.95, 8.434, 18.145], [8.32, 10.051, 18.702], [4.639, 6.661, 17.343], [0.377, 3.213, 21.089], [3.096, 10.212, 20.891], [9.832, 7.043, 17.114], [9.762, 4.961, 21.376], [4.54, 5.105, 19.325], [1.998, 5.245, 18.543], [3.688, 10.26, 14.958], [9.599, 10.094, 17.166], [8.396, 1.466, 22.85], [1.848, 10.211, 22.476], [0.491, 8.813, 16.78], [4.349, 1.253, 19.291], [8.677, 3.129, 16.437], [9.762, 1.463, 21.375], [5.954, 1.463, 22.904], [7.098, 6.714, 22.478], [8.757, 3.369, 18.379], [3.146, 8.463, 22.849], [3.182, 6.748, 18.771], [3.146, 1.464, 22.844], [6.811, 7.984, 15.676], [8.393, 4.964, 22.847], [4.511, 4.964, 21.376], [9.523, 5.019, 19.316], [8.397, 8.463, 22.851], [8.346, 10.214, 20.893], [9.925, 3.536, 14.99], [5.625, 3.213, 21.09], [3.096, 6.713, 20.892], [5.954, 8.466, 22.902], [5.608, 7.536, 13.152], [0.373, 10.212, 21.089], [0.344, 7.656, 15.167], [4.514, 1.463, 21.373], [7.1, 10.213, 22.48], [5.625, 6.715, 21.088], [4.298, 8.558, 15.437], [6.074, 1.847, 14.55], [0.343, 3.22, 17.918], [10.128, 6.652, 15.779], [6.596, 0.01, 17.689], [2.581, 1.837, 14.945], [4.151, 6.877, 10.205], [6.69, 1.28, 13.468], [0.195, 1.641, 15.371], [0.015, 1.35, 17.581], [5.003, 8.607, 12.659], [5.274, 1.138, 15.382], [3.908, 3.236, 17.382], [2.584, 3.248, 14.647], [6.257, 3.18, 14.76], [1.726, 1.173, 18.553], [1.395, 1.128, 15.333], [6.399, 0.092, 12.894]]}, "structure_after_r2SCAN": {"cell_angstrom": [10.5, 10.5, 28.0], "elements": "Si O Si O Si O Si Si O O O Si O Si O O O Si O O O O Si O Si O O O O Si O O O O O O Si Si Si Si Si O O O O O Si O O O O O O O O O Si O O O Si Si O O O Si O Si O O Si Si O O Hf Hf O O Hf O Hf O O O O Hf Hf O Hf O Hf O O Hf O O O O O Hf O Hf O O O O Hf O O O O Hf O O Hf O O Hf Hf O O Hf O Hf Hf O Hf O O O Hf O O O Hf O O O O O O Hf Hf O O B O B O O Li O O Li B O O B O O B B", "tags": "010100001111110111111101100110010010111010000111100000100001010011010010121221122121122112221112211121211111221211112211122212121221221222121222111111111111111111", "positions_angstrom": [[3.743, 9.258, 7.192], [4.579, 5.022, 9.96], [0.996, 9.025, 6.351], [5.67, 6.061, 14.834], [5.669, 6.847, 7.359], [3.729, 0.395, 7.406], [1.188, 6.043, 6.032], [9.689, 3.949, 5.8], [7.227, 10.152, 11.961], [1.749, 7.83, 12.382], [9.183, 3.596, 12.992], [8.738, 1.223, 9.277], [1.269, 7.235, 9.925], [1.389, 3.921, 10.766], [6.398, 7.084, 8.784], [7.848, 7.014, 13.489], [5.588, 5.32, 12.368], [6.495, 7.46, 14.307], [0.267, 4.456, 9.736], [8.963, 10.329, 10.082], [3.763, 4.223, 13.942], [0.729, 2.764, 11.631], [3.985, 4.706, 6.153], [9.534, 0.959, 12.441], [5.242, 4.8, 13.875], [5.349, 4.508, 5.227], [6.988, 3.467, 7.061], [8.883, 2.4, 10.406], [2.436, 10.386, 12.982], [10.188, 5.199, 8.466], [9.614, 4.097, 7.427], [9.435, 8.859, 12.293], [8.946, 6.193, 8.75], [3.477, 3.138, 6.391], [1.883, 5.272, 11.533], [4.702, 2.614, 8.473], [5.824, 4.573, 10.99], [8.778, 7.381, 12.235], [4.211, 3.393, 9.784], [4.295, 1.884, 7.089], [9.628, 2.502, 11.928], [2.595, 9.152, 6.043], [4.532, 5.652, 7.403], [8.241, 4.316, 5.095], [0.747, 9.041, 7.962], [2.644, 3.218, 10.001], [1.072, 6.686, 11.492], [7.841, 7.398, 10.888], [10.031, 6.404, 11.879], [8.18, 1.117, 6.057], [0.695, 7.567, 5.684], [9.844, 1.242, 8.066], [0.072, 10.287, 5.863], [0.232, 5.026, 5.214], [1.735, 9.695, 10.466], [2.716, 5.594, 5.628], [6.854, 4.629, 5.909], [5.634, 1.477, 6.276], [7.288, 1.22, 8.467], [5.325, 3.009, 10.953], [9.772, 1.103, 6.415], [8.834, 10.222, 11.706], [5.046, 8.304, 6.856], [3.22, 8.6, 8.586], [7.187, 4.966, 10.248], [7.631, 6.417, 9.65], [6.85, 6.189, 6.419], [1.682, 8.653, 9.23], [0.929, 5.877, 7.643], [10.278, 2.436, 5.616], [2.39, 9.253, 11.911], [7.044, 1.832, 6.971], [5.117, 10.355, 12.882], [2.963, 3.991, 20.452], [5.111, 2.293, 17.125], [1.714, 7.483, 22.039], [5.818, 5.738, 22.463], [1.546, 10.871, 15.56], [2.765, 11.0, 18.423], [0.568, 5.734, 22.465], [1.715, 3.986, 22.039], [7.131, 6.089, 17.625], [8.213, 3.985, 20.453], [3.906, 11.036, 16.761], [9.534, 9.26, 18.773], [9.626, 9.233, 20.935], [6.965, 3.986, 22.039], [6.346, 3.707, 17.711], [1.95, 4.069, 18.061], [0.57, 9.234, 22.459], [4.377, 9.238, 20.934], [5.492, 10.987, 20.649], [7.014, 8.982, 18.165], [5.285, 5.511, 17.252], [9.916, 6.137, 14.876], [0.57, 2.236, 22.462], [8.212, 7.489, 20.452], [8.976, 2.236, 18.675], [1.491, 4.496, 14.566], [5.394, 9.309, 16.916], [3.011, 5.739, 22.411], [8.381, 7.471, 18.336], [0.24, 7.482, 20.649], [3.964, 8.744, 11.549], [4.231, 9.308, 18.774], [1.785, 9.2, 17.913], [8.15, 10.834, 18.281], [4.462, 7.399, 16.98], [0.243, 3.986, 20.648], [2.961, 10.985, 20.451], [9.576, 7.668, 16.698], [9.627, 5.734, 20.936], [4.318, 5.828, 18.892], [1.768, 6.044, 18.086], [3.521, 10.823, 14.662], [9.366, 10.854, 16.725], [8.262, 2.239, 22.41], [1.714, 10.984, 22.036], [0.199, 9.444, 16.679], [4.217, 2.002, 18.842], [8.388, 3.889, 16.055], [9.628, 2.236, 20.935], [5.819, 2.236, 22.464], [6.963, 7.487, 22.038], [8.493, 4.134, 17.987], [3.012, 9.236, 22.409], [2.999, 7.499, 18.374], [3.011, 2.238, 22.404], [6.746, 8.431, 15.518], [8.259, 5.737, 22.407], [4.377, 5.737, 20.936], [9.383, 5.755, 18.867], [8.262, 9.236, 22.411], [8.211, 10.987, 20.453], [9.934, 4.144, 14.888], [5.491, 3.986, 20.65], [2.962, 7.486, 20.452], [5.82, 9.239, 22.462], [5.596, 7.988, 13.035], [0.238, 10.985, 20.649], [0.454, 8.327, 15.028], [4.379, 2.236, 20.933], [6.965, 10.986, 22.04], [5.491, 7.488, 20.648], [4.288, 9.19, 15.129], [6.043, 2.302, 14.133], [0.183, 4.022, 17.185], [10.17, 7.296, 15.451], [6.453, 0.762, 17.255], [2.452, 2.321, 14.647], [4.217, 7.049, 10.411], [6.735, 1.586, 13.198], [0.077, 2.2, 15.11], [-0.168, 2.081, 17.175], [4.915, 9.003, 12.527], [5.116, 1.744, 14.94], [3.735, 3.979, 16.899], [2.536, 3.732, 14.421], [6.294, 3.637, 14.216], [1.546, 1.996, 18.171], [1.257, 1.643, 15.098], [6.38, 0.384, 12.705]]}, "run_times": ["melt and quench of 2 cells with the learned potential PET-MAD, 64 runs (162 atoms): 2,270 to 5,914 s each on 4 vCPUs (AMD EPYC, Intel Xeon).", "r²SCAN relaxation, 128 runs (162 atoms): 100 to 643 s each on 16 vCPUs (AMD EPYC, Intel Xeon).", "HSE06 single point, 4 runs (162 atoms): 391 to 588 s each on 16 vCPUs (AMD EPYC)."]}